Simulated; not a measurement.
{"formula": "Cd2TeS", "space_group": "P-4m2", "property": "Seebeck coefficient against doping and temperature", "of": {"carriers": "holes"}, "method": {"name": "Boltzmann equation at a constant relaxation time, on HSE06's bands with spin–orbit coupling, as our own script fitted them to its levels and r²SCAN's", "program": "The DFT code and BoltzTraP2 26.3.1", "known_error": "In our tests on 16 doped crystals with gaps under 1 eV in r²SCAN, it missed 66 measured coefficients by 20 μV/K in the median, and nine in ten by under 70."}, "notes": ["BoltzTraP2 interpolated the bands from 139 k-points that symmetry leaves distinct, and misses further points near the edges by about 1 meV.", "Each mass is that of one parabolic band with as many holes and the same conductivity or Seebeck coefficient.", "The values without an axis are for grains of all orientations side by side.", "While one sign of carrier conducts, the coefficient depends on how the relaxation time changes with energy, and not on its length. The second set of values has scattering in proportion to the density of states, which in doped crystals missed measurements by more, nearly always falling short, and sometimes had the wrong sign.", "Doping only moves the Fermi level in the static crystal's bands, which is crude at 10²¹ per cm³. Phonon drag and polarons are left out, and whether the crystal can be so doped or so heated isn't calculated.", "The remaining notes are on the crystal's structure and ground state.", "Without spin–orbit coupling, a narrow gap in r²SCAN+rVV10 of a compound of Sb, Te, Hg or Tl can be too wide as well as too narrow.", "With spin–orbit coupling a gap in r²SCAN+rVV10 is usually too narrow, so it needn't be nearer the real one than the gap without."], "caution": "Some of these results are doubtful; see the notes after them.", "values": {"net_doping_per_cm3": [1e+18, 1e+19, 1e+20, 1e+21], "seebeck_coefficient_microvolt_per_K": {"300 K": [372, 193, 92, 56], "600 K": [526, 335, 187, 109], "900 K": [638, 444, 270, 146]}, "seebeck_coefficient_with_scattering_by_density_of_states_microvolt_per_K": {"300 K": [287, 110, 17, 5], "600 K": [404, 213, 66, 23], "900 K": [475, 294, 123, 46]}, "seebeck_coefficient_by_axis_microvolt_per_K": {"a": {"300 K": [367, 188, 89, 61], "600 K": [521, 330, 186, 118], "900 K": [640, 446, 274, 155]}, "c": {"300 K": [401, 222, 105, 38], "600 K": [549, 356, 191, 72], "900 K": [628, 434, 250, 98]}}, "conductivity_over_relaxation_time_1e18_per_ohm_m_s": {"300 K": [0.068, 0.61, 4.1, 32], "600 K": [0.047, 0.45, 3.8, 32], "900 K": [0.038, 0.38, 3.5, 31]}, "conductivity_over_relaxation_time_by_axis_1e18_per_ohm_m_s": {"a": {"300 K": [0.087, 0.77, 4.9, 38], "600 K": [0.058, 0.56, 4.6, 39], "900 K": [0.047, 0.46, 4.3, 39]}, "c": {"300 K": [0.029, 0.28, 2.5, 20], "600 K": [0.025, 0.25, 2.4, 17], "900 K": [0.022, 0.21, 2.0, 15]}}, "undoped_seebeck_coefficient_microvolt_per_K": {"600 K": -612, "900 K": -426}, "undoped_seebeck_coefficient_with_scattering_by_density_of_states_microvolt_per_K": {"600 K": -945, "900 K": -653}, "undoped_seebeck_coefficient_by_axis_microvolt_per_K": {"a": {"600 K": -519, "900 K": -361}, "c": {"600 K": -812, "900 K": -563}}, "undoped_conductivity_over_relaxation_time_1e18_per_ohm_m_s": {"600 K": 3.4e-05, "900 K": 0.0029}, "undoped_conductivity_over_relaxation_time_by_axis_1e18_per_ohm_m_s": {"a": {"600 K": 3.5e-05, "900 K": 0.003}, "c": {"600 K": 3.2e-05, "900 K": 0.0028}}, "undoped_carriers_of_each_sign_per_cm3": {"600 K": 150000000000000.0, "900 K": 1.4e+16}, "fermi_level_below_the_valence_band_top_eV": {"300 K": [-0.05, 0.02, 0.14, 0.36], "600 K": [-0.17, -0.05, 0.1, 0.33], "900 K": [-0.33, -0.15, 0.04, 0.3]}, "conductivity_mass_in_electron_masses": {"300 K": [0.42, 0.46, 0.69, 0.88], "600 K": [0.6, 0.62, 0.73, 0.89], "900 K": [0.73, 0.74, 0.79, 0.92]}, "seebeck_mass_in_electron_masses": {"300 K": [0.39, 0.42, 0.71, 1.9], "600 K": [0.64, 0.67, 0.92, 2.0], "900 K": [1.0, 1.1, 1.2, 2.0]}, "highest_power_factor_over_relaxation_time_1e10_W_per_m_K2_s": {"300 K": 10, "600 K": 38, "900 K": 65}, "doping_at_that_power_factor_per_cm3": {"300 K": 1e+21, "600 K": 1e+21, "900 K": 1e+21}, "seebeck_coefficient_at_that_power_factor_microvolt_per_K": {"300 K": 56, "600 K": 109, "900 K": 146}, "with_a_coefficient_of_at_least_100_microvolt_per_K": {"highest_power_factor_over_relaxation_time_1e10_W_per_m_K2_s": {"300 K": 3.2}, "doping_at_that_power_factor_per_cm3": {"300 K": 7e+19}, "seebeck_coefficient_at_that_power_factor_microvolt_per_K": {"300 K": 101}}, "gap_of_these_bands_eV": 1.15}, "structure": {"cell": {"a": 4.388, "c": 6.136}, "sites": [["Cd", "2g", 0, 0.5, 0.2806], ["Te", "1a", 0, 0, 0], ["S", "1c", 0.5, 0.5, 0.5]], "relaxed_in": "r²SCAN+rVV10", "starting_structure": "a calculated one from the Open Quantum Materials Database"}, "ground_state": {"method": "r²SCAN+rVV10", "program": "dft", "energy_above_hull_meV_per_atom": 39, "magnetic_order": "none"}, "notes_on_the_results": {"notes": ["The bands are r²SCAN's, corrected by a fit to HSE06's own levels at 53 k-points. Near the edges the fit misses a point that is left out of it by about 1 meV, on average.", "The bands have a gap of 1.15 eV, against a gap of 0.76 eV in r²SCAN with spin–orbit coupling.", "Within 0.3 eV of their top, the valence bands have maxima at Γ (one valley) and at Γ (one valley, 0.23 eV lower).", "The undoped values hang on the gap, and the coefficient above all on the assumption that electrons and holes have the same relaxation time. At 600 and 900 K they hold only for a perfect crystal, since a real one's defects can outnumber so few carriers. At 600 K the coefficient can be tens of μV/K off, since the sums count no state over 18 kT from the Fermi level. At 300 K the gap is too wide for the sums to give them.", "The highest power factor is sought among the dopings of 10¹⁷ to 10²¹ per cm³ that give the coefficient the carriers' own sign, and leave the Fermi level within 0.5 eV of the gap. At 300, 600 and 900 K it is still rising at one of those limits. At 300 K its coefficient is under 100 μV/K in size, so the carriers' own conduction of heat would leave a poor thermoelectric.", "The remaining notes are on the crystal's structure and ground state.", "Another structure of this formula, one from Alexandria in space group I-42d, lies 19 meV per atom below the crystal."]}, "run_times": {"this_property": ["r²SCAN single point, 2 runs (4 atoms): 5 s (72 k-points) and 9 s (300 k-points) on 4 vCPUs (AMD EPYC).", "r²SCAN single point with band energies, 2 runs (4 atoms, 245 k-points): 7 s (bands at 3 k-points) and 11 s (bands at 100 k-points) on 4 vCPUs (AMD EPYC).", "r²SCAN+SOC single point with band energies, 4 runs (4 atoms, 150 k-points): from 15 s (bands at 15 k-points) to 20 s (bands at 42 k-points) on 4 vCPUs (AMD EPYC), summing to 68 s.", "r²SCAN+SOC single point with band energies (4 atoms, 150 k-points, bands at 76 k-points): 11 s on 16 vCPUs (AMD EPYC).", "Gaussian-process model of a hybrid's correction to the bands, 3 runs: 1 s each on 4 vCPUs (AMD EPYC), summing to 3 s.", "HSE06+SOC single point with band energies, 2 runs (4 atoms, 64 k-points, light settings): 56 s (bands at 17 k-points) and 79 s (bands at 21 k-points) on 16 vCPUs (AMD EPYC).", "BoltzTraP2, band interpolation and Boltzmann transport (4 atoms, 8 bands, 139 irreducible k-points): 11 s on 4 vCPUs (AMD EPYC).", "BoltzTraP2, band interpolation and search for valleys (4 atoms, 8 bands, 139 irreducible k-points): 10 s on 4 vCPUs (AMD EPYC).", "Together these used 47 vCPU-minutes."]}}